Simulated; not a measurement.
{"title": "The residual resistivity of TaN (rock salt) with H on sites of N, 2.9 for each 100 of all its sites, which is 6% of its N sites", "composition, at.%": {"Ta": 50.0, "N": 47.1, "H": 2.9}, "the perfect crystal": "TaN (rock salt), Fm-3m (225)", "series": ["The residual resistivity of TaN (rock salt) with H on sites of N", "The residual resistivity of TaN (rock salt) with defects, about 3 for each 100 of all the crystal's sites", "The residual resistivity of nitrides with H on sites of N, about 3 for each 100 of all the crystal's sites"], "method": "The Kubo–Greenwood formula, summed by our own script on the levels and velocities of plane-wave PAW DFT in VASP 6.6.1, in r²SCAN, PBEsol and LDA, all on structures that PBEsol relaxed at 520 eV on 2×2×2 k-points. Each method has one self-consistent run on each cell, on 8 other inequivalent k-points, at 400 eV, with a Gaussian smearing of 0.1 eV and the PBE PAW datasets H, N and Ta. The runs have no spin, and no moments were tried. A periodic cell conducts perfectly by itself, so each one's conductivity, as a mean over directions, was summed with an added scattering rate η of 0.1 to 0.5 eV (a Lorentzian's half width), and fitted to 1/(ρ + aη) + cη. The result is the cells' mean ρ, and the extrapolation is our own. The atoms are at rest, so it leaves out phonons, as well as grain boundaries, surfaces, spin–orbit coupling and localisation beyond the cell.", "structures found by": "Three supercells of different shapes each had 104 Ta and 104 N sites. In each, 6 random N atoms were replaced by H. Each cell was shaken and relaxed on the learned potential PET-MAD, and PBEsol then relaxed its atoms and its cell. The disorder is frozen in, and wasn't annealed. We didn't calculate whether the crystal would hold so much, or would hold it in this form, so a real film may instead have other defects, clusters or a second phase.", "our tests": "We compared about 680 of our results with about 3 defects for each 100 sites, in PBEsol, with the dilute limit by another method and program, which they needn't match exactly. In hosts with ample carriers, about 530 defects with no spin gave a median of 0.99 times that limit, with four fifths between 0.78 and 1.22 times, and all between 0.3 and 2.5. Another 70 weak scatterers, whose limit is under 5 µΩ·cm, gave 0.8 to 2.3 times, and 34 that were run with spin 0.2 to 1.9. In semimetals and other hosts with few carriers, 46 gave 0.1 to 3.3 times. That leaves out the cases that we call unresolved and ten whose guests lay in another place, and no larger amount was compared. The functionals share these errors, so their spread is no bound on them.", "lab check": "This method narrowly passed its lab check on crystals. r²SCAN (or PBEsol, for three with moments) was off by a factor of 1.32 on average, where our limit for passing is 1.35, against the measured residual resistivities of 21 crystals with 2 to 26% of vacancies or solutes. It gave 0.6 to 1.3 times the measured value, but 3.5 times for one nitride whose perfect crystal is unstable. It put in the right order all ten pairs that differ only in amount, and whose measured values differ by over 20%. None had interstitials or exchanged atoms, and none was of NiAl, TiN, Ru, Mo, Rh or Ir.", "doubts": ["Some of these results are doubtful; see the notes after them."], "the methods' range, as % of their mean": 13, "each element's rough share of the states at the Fermi level within the atoms' spheres, in r²SCAN, %": {"Ta": 88, "N": 12, "H": 0}, "the first cell": {"vectors, Å": [[10.943, 6.617, -0.006], [-6.547, 8.799, -6.517], [-4.365, 6.588, 10.848]], "atoms, Å": [["H", -4.35, 8.76, -2.14], ["H", -2.16, 4.38, 4.31], ["H", -0.03, 6.58, 4.34], ["H", 0.02, 15.4, -0.01], ["H", 2.21, 13.22, 4.33], ["H", -2.2, 6.65, -2.16], ["N", -2.14, 4.34, 0.04], ["N", -4.23, 10.93, -4.36], ["N", 4.29, 4.56, 2.14], ["N", 6.49, 6.5, 2.26], ["N", 8.85, 8.9, 2.13], ["N", -0.06, 4.38, 2.11], ["N", 2.1, 10.9, -2.2], ["N", 4.45, 13.28, -2.15], ["N", 0.02, 6.61, 0.05], ["N", 2.08, 8.92, -0.01], ["N", 4.48, 10.86, 0.0], ["N", -4.41, 6.68, 0.05], ["N", 2.17, 6.48, 2.13], ["N", 4.45, 8.98, 2.17], ["N", 6.51, 10.87, 2.17], ["N", -2.17, 6.7, 2.1], ["N", -4.35, 13.11, -2.15], ["N", 4.28, 6.5, 4.32], ["N", 6.57, 8.85, 4.29], ["N", -2.25, 10.93, -2.21], ["N", 0.1, 13.22, -2.21], ["N", 2.24, 15.43, -2.21], ["N", -6.58, 11.03, -2.19], ["N", -2.25, 8.76, 0.07], ["N", 0.14, 11.17, 0.02], ["N", 2.16, 13.25, 0.05], ["N", 4.28, 15.3, 0.01], ["N", -4.27, 11.08, 0.0], ["N", 0.06, 8.74, 2.14], ["N", 2.13, 10.92, 2.15], ["N", 4.44, 13.38, 2.16], ["N", -4.32, 8.65, 2.15], ["N", 2.23, 8.85, 4.34], ["N", 4.43, 10.93, 4.31], ["N", -4.39, 6.69, 4.33], ["N", -4.26, 15.5, -0.02], ["N", 4.34, 8.85, 6.51], ["N", 6.63, 10.8, 6.53], ["N", -2.16, 6.66, 6.55], ["N", -2.22, 13.18, -0.03], ["N", 2.25, 17.6, 0.0], ["N", -6.57, 13.12, 0.04], ["N", -2.28, 11.13, 2.1], ["N", -0.01, 13.17, 2.17], ["N", 2.23, 15.4, 2.15], ["N", -6.52, 11.18, 2.06], ["N", -2.14, 8.69, 4.42], ["N", 0.01, 10.93, 4.32], ["N", 4.45, 15.37, 4.38], ["N", -4.41, 11.13, 4.33], ["N", -0.09, 8.73, 6.51], ["N", 2.33, 11.05, 6.51], ["N", 4.43, 13.26, 6.53], ["N", -4.44, 8.65, 6.53], ["N", -6.56, 15.51, 2.05], ["N", -4.25, 17.47, 2.2], ["N", 4.33, 11.17, 8.64], ["N", -4.42, 6.64, 8.59], ["N", -4.4, 13.04, 2.17], ["N", -2.17, 15.53, 2.18], ["N", 0.11, 17.6, 2.2], ["N", -8.75, 13.13, 2.01], ["N", -2.04, 13.07, 4.35], ["N", 0.01, 15.44, 4.25], ["N", 2.14, 17.57, 4.38], ["N", -6.43, 13.09, 4.47], ["N", -2.06, 11.13, 6.45], ["N", 0.05, 13.11, 6.55], ["N", 2.08, 15.43, 6.51], ["N", -6.43, 10.99, 6.44], ["N", -2.06, 8.65, 8.7], ["N", -0.04, 11.11, 8.67], ["N", 2.12, 13.16, 8.65], ["N", 4.51, 15.62, 8.7], ["N", -0.04, 4.46, -2.21], ["N", -6.62, 17.46, 4.32], ["N", 6.66, 4.55, -0.03], ["N", 8.84, 6.5, 0.0], ["N", -0.12, 2.12, 0.02], ["N", -4.41, 15.54, 4.3], ["N", -2.27, 17.47, 4.35], ["N", 0.15, 19.8, 4.39], ["N", -8.7, 15.44, 4.45], ["N", -4.35, 13.1, 6.5], ["N", -2.19, 15.57, 6.53], ["N", 0.12, 17.5, 6.56], ["N", -4.43, 6.59, -4.4], ["N", 2.03, 6.48, -2.18], ["N", 4.47, 8.9, -2.18], ["N", 6.5, 11.03, -2.17], ["N", 2.26, 4.49, -0.03], ["N", 4.46, 6.49, 0.0], ["N", 6.43, 8.92, -0.07], ["N", -2.14, 8.85, -4.39], ["N", 0.11, 10.91, -4.3], ["N", 2.09, 13.35, -4.39], ["N", 4.35, 15.37, -4.38], ["N", 0.01, 8.83, -2.21], ["Ta", 6.69, 8.77, -2.19], ["Ta", -10.83, 15.33, 4.23], ["Ta", 2.09, 2.27, -0.01], ["Ta", 4.45, 4.29, -0.01], ["Ta", 6.64, 6.71, 0.05], ["Ta", 8.65, 8.73, -0.03], ["Ta", 0.07, 8.72, -4.4], ["Ta", 2.29, 11.17, -4.36], ["Ta", 4.28, 13.13, -4.3], ["Ta", -2.21, 4.61, -2.18], ["Ta", -0.19, 6.64, -2.16], ["Ta", 2.26, 8.68, -2.17], ["Ta", 4.29, 11.09, -2.13], ["Ta", 0.07, 4.3, -0.05], ["Ta", 2.26, 6.7, -0.04], ["Ta", 4.27, 8.7, 0.03], ["Ta", 6.62, 11.09, 0.0], ["Ta", 0.12, 2.18, 2.17], ["Ta", 2.13, 4.31, 2.17], ["Ta", 4.33, 6.76, 2.15], ["Ta", 6.63, 8.71, 2.08], ["Ta", -4.35, 8.77, -4.2], ["Ta", -2.07, 11.13, -4.36], ["Ta", -0.08, 13.11, -4.4], ["Ta", 2.11, 15.52, -4.38], ["Ta", -4.32, 6.66, -2.15], ["Ta", -2.23, 8.73, -2.16], ["Ta", -0.08, 11.02, -2.11], ["Ta", 2.27, 13.12, -2.19], ["Ta", 4.53, 15.44, -2.17], ["Ta", -2.19, 6.59, -0.12], ["Ta", -0.08, 8.93, -0.02], ["Ta", 2.32, 11.11, -0.04], ["Ta", 4.34, 13.09, 0.0], ["Ta", -2.23, 4.46, 2.26], ["Ta", -0.02, 6.58, 2.3], ["Ta", 2.27, 8.68, 2.15], ["Ta", 4.34, 11.16, 2.13], ["Ta", -0.05, 4.43, 4.31], ["Ta", 2.05, 6.54, 4.33], ["Ta", 4.41, 8.69, 4.31], ["Ta", 6.67, 11.06, 4.33], ["Ta", -4.39, 10.84, -2.19], ["Ta", -2.08, 13.12, -2.23], ["Ta", -0.01, 15.4, -2.06], ["Ta", 8.73, 8.95, 4.31], ["Ta", -4.41, 8.85, -0.07], ["Ta", -2.05, 10.95, -0.04], ["Ta", -0.02, 13.38, -0.01], ["Ta", 2.04, 15.39, -0.04], ["Ta", -4.31, 6.45, 2.2], ["Ta", -2.15, 8.92, 2.24], ["Ta", -0.1, 10.91, 2.13], ["Ta", 2.23, 13.18, 2.28], ["Ta", 4.43, 15.57, 2.18], ["Ta", -2.13, 6.54, 4.33], ["Ta", 0.03, 8.63, 4.34], ["Ta", 2.21, 11.14, 4.34], ["Ta", 4.29, 13.18, 4.32], ["Ta", -2.18, 4.41, 6.35], ["Ta", 0.03, 6.55, 6.38], ["Ta", 2.1, 8.87, 6.55], ["Ta", 4.51, 11.09, 6.49], ["Ta", -6.47, 10.88, -0.05], ["Ta", -4.41, 13.31, 0.04], ["Ta", -2.04, 15.43, -0.02], ["Ta", 0.02, 17.42, -0.02], ["Ta", -4.42, 10.85, 2.19], ["Ta", -2.23, 13.31, 2.18], ["Ta", 0.02, 15.4, 2.02], ["Ta", 2.29, 17.62, 2.22], ["Ta", -4.3, 8.92, 4.35], ["Ta", -2.21, 10.9, 4.27], ["Ta", 0.17, 13.22, 4.36], ["Ta", 2.24, 15.29, 4.35], ["Ta", -4.34, 6.4, 6.46], ["Ta", -2.26, 8.92, 6.57], ["Ta", 0.13, 10.92, 6.5], ["Ta", 2.23, 13.21, 6.39], ["Ta", 4.29, 15.42, 6.58], ["Ta", -2.21, 6.5, 8.75], ["Ta", 0.11, 8.9, 8.67], ["Ta", 2.15, 10.89, 8.67], ["Ta", 4.31, 13.4, 8.71], ["Ta", -6.56, 13.32, 2.27], ["Ta", -4.36, 15.27, 2.14], ["Ta", -2.08, 17.73, 2.2], ["Ta", 0.0, 19.82, 2.18], ["Ta", -6.59, 10.96, 4.23], ["Ta", -4.26, 13.31, 4.32], ["Ta", -2.23, 15.28, 4.36], ["Ta", -0.09, 17.65, 4.4], ["Ta", -4.25, 10.88, 6.48], ["Ta", -2.16, 13.33, 6.53], ["Ta", -0.07, 15.3, 6.46], ["Ta", 2.33, 17.63, 6.54], ["Ta", -4.26, 8.85, 8.72], ["Ta", -2.22, 10.87, 8.62], ["Ta", -0.12, 13.3, 8.71], ["Ta", -8.62, 13.22, 4.23], ["Ta", -6.57, 15.26, 4.24], ["Ta", -4.43, 17.72, 4.37], ["Ta", -2.05, 19.69, 4.26], ["Ta", -6.57, 13.2, 6.64]]}, "notes_on_the_results": {"doubts": ["The perfect crystal should give zero, but gives 15 µΩ·cm in r²SCAN, 14 µΩ·cm in PBEsol and 13 µΩ·cm in LDA, as the fit can take low transitions between a crystal's own bands for scattering, and a distorted host may truly scatter. This value may be too high by about as much.", "Even with no defects, the shaken crystal's atoms ended 0.14 Å (rms) from the sites that another functional gave, so the host is unstable, or its structure depends on the functional. Its own distortion is in these values and in the perfect crystal's.", "In a test in PBEsol, a small cell of this perfect crystal distorted by itself, so part of the value may come from the host's own distortion. "]}, "run_times": ["relaxations with the learned potential PET-MAD, and not DFT, 4 runs (208 atoms): 55 to 127 s each on 4 vCPUs (AMD EPYC, Intel Xeon).", "PBEsol relaxation, in VASP, 7 runs (208 atoms): 1,699 to 4,717 s each on 32 vCPUs (AMD EPYC, Intel Xeon).", "r²SCAN single point with optical matrix elements, in VASP, 6 runs (208 atoms): 1,016 to 1,878 s each on 32 vCPUs (AMD EPYC, Intel Xeon).", "PBEsol single point with optical matrix elements, in VASP, 6 runs (208 atoms): 743 to 1,269 s each on 32 vCPUs (AMD EPYC, Intel Xeon).", "LDA single point with optical matrix elements, in VASP, 6 runs (208 atoms): 778 to 1,317 s each on 32 vCPUs (AMD EPYC, Intel Xeon)."]}